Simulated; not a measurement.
{"material": "amorphous Ge₃₀Te₅₄Se₁₆", "family": "infrared chalcogenide glasses", "design": {"base": "Te", "second": "Ge", "second_percent": 30, "third": "Se", "third_percent": 16, "fourth": null, "fourth_percent": 0}, "nominal_atomic_percent": {"Ge": 30.0, "Se": 16.0, "Te": 54.0}, "method": "One cell of this glass, which learned potentials quenched from the melt and DFT then relaxed. One cell's values scatter about the glass's. The melts were cooled under a load, which was chosen to bring six trial glasses near their measured densities. So fast a quench leaves more disorder than a real glass has, and the composition may really crystallise or unmix. VASP then calculated the cells in r²SCAN+rVV10 at one k-point, without spin. A cell counts as relaxed if no force is over 0.15 eV/Å. A learned potential proposes how the ions follow a strain or a field, and directions in which it slides are pinned. That can leave one cell's modulus a fifth too high. The moduli are Voigt's averages, an upper bound. Neighbours are counted within 0.4 Å of the sum of their covalent radii but not across four-membered rings, and their means are over the atoms. The mean bond length averages each kind of bond's median. The formation energy is from the elements' crystals and molecules, whose runs had their own cutoff and k-meshes, with no correction. The electrons' responses are plain r²SCAN's. The spectrum is of independent electrons on a finer mesh, with the empty bands raised by HSE06's shift. Tauc's line is fitted where α is 100,000 to 400,000 per cm. The index is at 1550 nm, from that spectrum alone. The index leaves out the defects' absorption, below the Tauc gap or under 0.25 eV in r²SCAN. A nearly gapless cell's index can be a fifth from the others'.", "check_against_measurements": {"summary": "Against measurements on chalcogenide films and glasses, this method's mean error, and its root-mean-square error in a change, were: density 3% low and 4% (32 cases, and 1 with no value); Young's modulus 14% low and 20% (32 cases); index 7% high and 11% (18 cases); dielectric constant κ 4% high and 24% (8 cases, and 2 with no value); Tauc gap 22% low and 29% (27 cases). Over amorphous materials of all sorts, they were 1% high and 2% for 50 bond lengths, and 1% high and 13% for 53 coordination numbers. Between like materials the Tauc gap did no better than predicting no change. There were too few cases to judge dielectric constant κ. No formation energy or thermal conductivity was compared.", "properties": {"density": {"bar": "met", "least_change_taken_as_resolved": "10%"}, "Young's modulus": {"bar": "missed, with an error in a change of 20%, against a bar of 13% and 44% for predicting no change", "least_change_taken_as_resolved": "22%"}, "refractive index": {"bar": "missed, with an error in a change of 11%, against a bar of 3.5% and 22% for predicting no change", "least_change_taken_as_resolved": "13%"}, "mean bond length": {"bar": "missed, with an error in a change of 2.7% among films, against a bar of 2% and 22% for predicting no change", "least_change_taken_as_resolved": "4%"}, "mean coordination number": {"bar": "missed, with an error in a change of 13% (15% among films), against a bar of 10% and 69% for predicting no change", "least_change_taken_as_resolved": "17%"}}, "failed": {"Tauc gap, between like materials": "an error in a change of 29%, against a bar of 9% and 24% for predicting no change"}}, "atoms_in_the_cell": {"Ge": 30, "Se": 16, "Te": 54}, "density_g_per_cm3": 5.178, "youngs_modulus_gpa": 19.831, "mean_coordination": 2.58, "mean_bond_length_angstrom": 2.604, "formation_energy_ev_per_atom": -0.001, "bulk_modulus_gpa": 15.123, "shear_modulus_gpa": 7.738, "failures": [], "structure_from_the_learned_potential": {"cubic_cell_side_angstrom": 14.743, "positions_angstrom": {"Ge": [[13.681, 7.374, 11.523], [4.831, 13.799, 14.236], [10.376, 0.905, 0.012], [8.257, 13.125, 8.619], [12.049, 4.361, 13.267], [5.226, 14.083, 10.507], [6.025, 6.182, 11.984], [3.906, 5.744, 0.608], [7.001, 7.769, 8.9], [2.127, 1.205, 9.492], [3.284, 11.717, 14.051], [0.618, 10.877, 7.09], [4.473, 12.981, 2.827], [8.933, 7.84, 4.745], [13.013, 13.382, 5.938], [11.333, 12.705, 2.63], [7.002, 7.487, 13.901], [3.328, 10.718, 5.452], [0.335, 6.403, 0.18], [11.941, 8.613, 1.546], [12.029, 12.026, 13.858], [8.525, 10.524, 11.394], [8.135, 10.393, 6.163], [9.437, 4.429, 13.075], [13.969, 0.613, 12.595], [10.745, 13.867, 10.946], [4.496, 1.974, 1.987], [6.004, 2.298, 12.74], [11.332, 1.227, 4.359], [11.895, 4.971, 4.083]], "Se": [[4.964, 7.336, 10.178], [7.896, 9.809, 3.879], [13.092, 13.29, 11.505], [1.084, 11.37, 4.8], [11.379, 0.146, 6.629], [13.881, 12.5, 7.979], [10.669, 10.819, 1.328], [3.217, 0.288, 3.076], [4.059, 1.388, 14.4], [2.412, 7.579, 0.279], [5.015, 12.343, 5.027], [12.14, 11.604, 4.59], [6.214, 9.387, 7.312], [8.663, 8.186, 10.497], [6.488, 14.186, 12.553], [13.413, 7.784, 13.903]], "Te": [[12.924, 14.207, 1.117], [3.009, 10.771, 8.05], [12.237, 5.389, 10.671], [2.703, 13.986, 11.111], [9.422, 14.462, 2.921], [0.152, 14.461, 4.462], [6.087, 11.907, 9.423], [10.311, 11.738, 9.323], [10.951, 9.74, 12.624], [12.697, 9.547, 10.463], [6.185, 1.425, 5.546], [3.259, 10.875, 1.793], [11.575, 3.289, 1.524], [10.254, 6.718, 2.835], [8.059, 2.662, 14.621], [0.365, 4.075, 13.765], [0.674, 6.453, 6.574], [9.657, 13.204, 13.343], [14.293, 1.578, 9.969], [8.628, 0.727, 9.733], [2.181, 2.892, 5.993], [4.319, 10.038, 12.359], [3.693, 8.391, 4.292], [7.778, 5.531, 7.73], [0.465, 12.639, 1.528], [13.992, 2.311, 4.687], [1.666, 10.036, 11.006], [2.438, 0.38, 7.053], [3.191, 3.541, 9.842], [9.461, 6.847, 14.024], [9.837, 3.282, 5.19], [12.027, 6.099, 6.72], [5.859, 1.382, 9.05], [3.372, 6.994, 6.637], [6.959, 10.048, 13.906], [6.902, 2.368, 3.036], [6.57, 13.325, 1.364], [14.023, 8.693, 7.519], [14.323, 2.991, 1.624], [11.363, 3.562, 7.532], [2.974, 4.093, 2.44], [0.716, 11.603, 13.63], [4.929, 3.676, 6.422], [8.31, 12.987, 6.053], [0.426, 4.346, 10.009], [10.094, 8.803, 6.857], [14.44, 6.162, 2.745], [14.05, 8.878, 3.142], [6.162, 6.605, 1.463], [7.717, 4.448, 11.008], [4.106, 4.651, 12.956], [11.584, 1.873, 12.354], [1.484, 7.177, 11.036], [6.981, 6.135, 5.179]]}}, "structure_relaxed_by_dft": {"cubic_cell_side_angstrom": 14.908, "positions_angstrom": {"Ge": [[13.901, 7.449, 11.606], [4.949, 13.972, 14.407], [10.534, 0.894, 14.812], [8.389, 13.264, 8.739], [12.22, 4.449, 13.322], [5.341, 14.241, 10.647], [6.078, 6.335, 12.173], [3.954, 5.802, 0.65], [6.955, 7.964, 9.077], [2.213, 1.18, 9.703], [3.376, 11.884, 14.254], [0.638, 10.995, 7.169], [4.579, 13.135, 2.878], [9.09, 7.925, 4.867], [13.142, 13.435, 6.05], [11.57, 12.821, 2.691], [7.113, 7.613, 14.096], [3.36, 10.868, 5.55], [0.315, 6.431, 0.115], [11.978, 8.719, 1.412], [12.082, 11.981, 14.125], [8.625, 10.745, 11.555], [8.204, 10.465, 6.352], [9.485, 4.392, 13.08], [14.134, 0.568, 12.765], [10.975, 13.982, 11.003], [4.505, 1.97, 1.998], [6.135, 2.26, 12.904], [11.313, 1.21, 4.722], [11.954, 5.024, 3.769]], "Se": [[4.949, 7.478, 10.38], [7.989, 9.884, 4.033], [13.321, 13.472, 11.587], [1.111, 11.502, 4.861], [11.547, 0.086, 6.846], [14.012, 12.577, 8.092], [10.738, 11.013, 1.35], [3.236, 0.24, 3.037], [4.164, 1.414, 14.555], [2.402, 7.586, 0.287], [5.016, 12.515, 5.114], [12.251, 11.674, 4.679], [6.182, 9.433, 7.36], [8.655, 8.405, 10.637], [6.607, 14.373, 12.714], [13.589, 7.838, 13.982]], "Te": [[13.103, 14.363, 1.2], [3.028, 10.887, 8.16], [12.601, 5.381, 10.685], [2.821, 14.106, 11.294], [9.767, 14.713, 3.099], [0.129, 14.508, 4.614], [6.213, 12.048, 9.608], [10.471, 11.861, 9.399], [11.028, 9.767, 12.766], [12.816, 9.614, 10.621], [6.146, 1.515, 5.517], [3.394, 11.059, 1.832], [11.644, 3.36, 1.405], [10.23, 6.879, 2.774], [8.191, 2.627, 14.734], [0.309, 4.071, 13.873], [0.658, 6.632, 6.653], [9.859, 13.367, 13.413], [14.581, 1.749, 10.173], [8.821, 0.716, 9.866], [2.153, 2.735, 6.157], [4.342, 10.19, 12.506], [3.755, 8.516, 4.452], [7.719, 5.69, 7.953], [0.536, 12.916, 1.532], [13.795, 2.12, 4.527], [1.74, 10.118, 11.158], [2.613, 0.302, 7.293], [3.389, 3.439, 10.09], [9.53, 6.769, 14.1], [9.817, 3.325, 5.116], [12.212, 6.329, 6.525], [6.042, 1.333, 9.167], [3.354, 7.193, 6.831], [7.12, 10.18, 14.111], [6.912, 2.354, 2.994], [6.672, 13.482, 1.399], [14.135, 8.861, 7.619], [14.409, 2.97, 1.482], [11.205, 3.968, 7.453], [2.949, 4.072, 2.372], [0.807, 11.851, 13.815], [4.78, 3.734, 6.343], [8.345, 13.098, 6.171], [0.652, 4.471, 9.978], [10.242, 8.86, 7.021], [14.493, 6.239, 2.673], [14.092, 8.967, 3.028], [6.135, 6.846, 1.51], [7.687, 4.557, 11.117], [4.262, 4.689, 13.207], [11.746, 1.891, 12.503], [1.562, 7.228, 11.165], [7.214, 6.114, 5.299]]}}, "run_times": ["melt and quench on a learned NEP in LAMMPS, and an anneal on PET-MAD-S 1.6, 6 runs (100 atoms): 941 to 1,398 s each on 4 vCPUs (AMD EPYC).", "r²SCAN+rVV10 relaxation in VASP, 6 runs (100 atoms): 719 to 1,216 s each on 16 vCPUs (AMD EPYC, Intel Xeon).", "r²SCAN response to a field in VASP, 4 runs (100 atoms): 2,917 to 4,299 s each on 16 vCPUs (AMD EPYC).", "r²SCAN+rVV10 force constants in VASP, 4 runs (100 atoms): 693 to 1,185 s each on 16 vCPUs (AMD EPYC).", "r²SCAN+rVV10 elastic constants in VASP, 6 runs (100 atoms): 857 to 1,564 s each on 16 vCPUs (AMD EPYC, Intel Xeon).", "HSE06 levels in VASP, 4 runs (100 atoms): 224 to 320 s each on 16 vCPUs (AMD EPYC, Intel Xeon).", "r²SCAN optical spectrum in VASP, 4 runs (100 atoms): 644 to 1,054 s each on 16 vCPUs (AMD EPYC)."]}